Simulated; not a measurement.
{"property": "energy of a planar fault in a random alloy", "host": "Ag", "host_structure": "fcc", "alloy": "Ag(1−x)Cu(x) at x = 0.25", "fault": "intrinsic stacking fault on (1 1 1)", "series": ["The intrinsic stacking fault on (1 1 1) in fcc Ag(1−x)Cu(x)"], "definition": "The energy is the excess over the same cell before it slips, for each unit of area. It's the mean over six planes, each slipped in turn, with no atoms changing places, and so with no segregation. The alloy is taken as random, in the host's structure, and needn't be stable so.", "method": "r²SCAN, with plane waves and PAW, in a leaning periodic cell of 72 atoms with no vacuum, and one fault in its 14 Å. The cell is a special quasirandom one of our own making, with as many guests in each plane, annealed so that their pairs, and the changes in those on slipping, are near a random alloy's. Its volume and atoms were relaxed. After each slip the atoms and the cell's height relaxed again. The plane waves faded out smoothly about a cutoff of 450 eV, with Gaussian smearing of 0.2 eV, and energies are taken to zero width. It was relaxed on 3×3×2 k-points, and its energy is on 6×6×4. The DFT code's search for lower electronic states ran on each final structure, on the coarser mesh, and included magnetic ones. PBEsol and RPBE repeated every slip as single points on r²SCAN's structures, at 360 and 360 eV. The structures were scaled by 0.988 for PBEsol and 1.026 for RPBE, which brings the pure host to that functional's own volume. There is no spin–orbit coupling, and no vibration or temperature. r²SCAN took 3 such cells, from different seeds, and the energy is their mean. The other methods took the first alone, and add r²SCAN's change from that to the mean. The details below are the first's.", "known_errors": "The changes from the pure host missed their check against six measured alloys, of Cu, Ag, Ni and Ge. All fell, as measured, but five fell too far, and the median error was 91% (19 mJ/m²). In Cu that can take the energy below zero, where the measured ones stay positive. The one semiconductor was GeSi, whose measured change is within its own error. Real alloys needn't be random. Denser k-meshes moved three metallic alloys' energies by about 2 mJ/m² or less, which is up to a third of a small one. Six pure metals in this short cell were within 3 mJ/m² of their own records, which is 16% for Ag. Dilute cells from different seeds can be alike, and then understate the error. ", "fault_energy_mJ_per_m2": {"r2SCAN": 19.8, "PBEsol": 23.1, "RPBE": 14.0}, "agreement": "The methods agree on the sign. They span 9.1, or 48% of their mean size.", "by_cell_r2SCAN_mJ_per_m2": [21.0, 20.1, 18.5], "by_slip_mJ_per_m2": {"r2SCAN": [12.3, 23.0, 24.1, 29.1, 25.0, 12.2], "PBEsol": [17.2, 27.3, 26.8, 33.2, 23.6, 17.3], "RPBE": [8.6, 16.6, 17.4, 21.1, 18.4, 8.6]}, "standard_deviation_of_single_slips_r2SCAN_mJ_per_m2": 7.1, "at_the_fault_r2SCAN": {"on_the_coarser_mesh_mJ_per_m2": 69.5, "expansion_along_the_normal_ang": 0.03, "bonds_across_a_plane": {"Ag–Ag": {"count": 20.3, "mean_ang": 2.857}, "Ag–Cu": {"count": 13.3, "mean_ang": 2.816}, "Cu–Cu": {"count": 2.3, "mean_ang": 2.716}}}, "before_the_slip_r2SCAN": {"a_ang": 3.992, "a_over_the_host's": 0.9725, "bonds_in_the_cell": {"Ag–Ag": {"count": 242.0, "mean_ang": 2.854}, "Ag–Cu": {"count": 164.0, "mean_ang": 2.794}, "Cu–Cu": {"count": 26.0, "mean_ang": 2.741}}, "mean_bader_charges_e": {"Cu": 0.1, "Ag": -0.03}, "cell_ang": [[8.469, -4.889, 0.0], [0.0, 9.779, 0.0], [0.0, 0.0, 13.829]], "atoms_ang": ["Cu 1.460 0.851 1.113", "Ag 2.907 3.151 1.125", "Cu 4.260 0.821 1.067", "Cu 5.623 3.222 1.158", "Ag 7.012 0.784 1.057", "Ag -0.111 8.206 1.197", "Ag 1.402 5.735 1.156", "Ag 2.774 -1.527 1.170", "Ag 4.204 5.716 1.253", "Ag 5.616 -1.598 1.147", "Ag 6.987 -4.087 1.258", "Ag 0.099 3.215 1.081", "Ag 2.864 1.561 3.418", "Ag 4.356 4.081 3.498", "Ag 5.637 1.632 3.348", "Cu 6.999 4.146 3.496", "Ag 0.002 6.517 3.453", "Ag 1.355 -0.836 3.458", "Cu 2.911 6.487 3.523", "Ag 4.232 -0.967 3.487", "Cu 5.599 -3.339 3.571", "Ag 7.063 -0.884 3.430", "Ag -0.002 1.593 3.459", "Ag 1.500 4.087 3.462", "Ag -0.035 0.022 5.826", "Ag 1.534 2.411 5.868", "Ag 2.827 -0.034 5.778", "Cu 4.262 2.482 5.756", "Ag 5.598 0.035 5.740", "Ag 6.990 2.527 5.686", "Ag -0.005 4.839 5.763", "Ag 1.495 7.266 5.738", "Ag 2.956 4.832 5.786", "Cu 4.259 -2.565 5.673", "Cu 5.672 4.921 5.710", "Ag 6.950 -2.516 5.765", "Cu 1.426 0.828 8.176", "Cu 2.825 3.227 8.169", "Ag 4.118 0.941 8.045", "Ag 5.597 3.348 7.983", "Ag 7.051 0.860 8.057", "Ag 0.037 8.239 8.106", "Ag 1.449 5.616 8.074", "Ag 2.812 -1.601 8.079", "Ag 4.299 5.717 8.015", "Ag 5.630 -1.608 8.048", "Cu 7.085 -4.081 8.042", "Ag 0.012 3.151 8.086", "Cu 2.771 1.664 10.318", "Cu 4.158 4.020 10.289", "Ag 5.559 1.692 10.349", "Ag 7.036 4.087 10.355", "Ag 0.039 6.542 10.388", "Cu 1.463 -0.730 10.345", "Ag 2.857 6.512 10.367", "Ag 4.181 -0.726 10.401", "Ag 5.671 -3.286 10.336", "Ag 7.047 -0.750 10.439", "Ag 0.082 1.556 10.364", "Ag 1.455 3.994 10.420", "Ag 0.018 0.065 12.724", "Cu 1.408 2.455 12.666", "Ag 2.792 0.108 12.669", "Ag 4.198 2.436 12.619", "Cu 5.626 0.025 12.697", "Ag 7.021 2.391 12.680", "Cu -0.002 4.866 12.672", "Ag 1.386 7.371 12.656", "Ag 2.762 4.861 12.680", "Ag 4.245 -2.390 12.687", "Ag 5.604 4.868 12.704", "Ag 7.095 -2.367 12.674"]}, "run_times": ["r²SCAN relaxation of the perfect crystal, in the DFT code (1 atoms): 11 s on 8 vCPUs (AMD EPYC).", "r²SCAN relaxation and single point of the perfect alloy, in the DFT code, 3 runs (72 atoms): 683 to 1,740 s each on 16 vCPUs (AMD EPYC, AMD EPYC 9755).", "r²SCAN relaxation and single point of the alloy, slipped on one plane, in the DFT code, 18 runs (72 atoms): 721 to 4,113 s each on 16 vCPUs (AMD EPYC, AMD EPYC 9755, Intel Xeon).", "PBEsol search for the perfect crystal's volume, in the DFT code (1 atoms): 5 s on 8 vCPUs (AMD EPYC).", "PBEsol single points on r²SCAN's structures, in the DFT code, 7 runs (72 atoms): 267 to 690 s each on 16 vCPUs (AMD EPYC, AMD EPYC 9755, Intel Xeon, Intel Xeon 6975P-C).", "RPBE search for the perfect crystal's volume, in the DFT code (1 atoms): 6 s on 8 vCPUs (AMD EPYC).", "RPBE single points on r²SCAN's structures, in the DFT code, 7 runs (72 atoms): 256 to 784 s each on 16 vCPUs (AMD EPYC, AMD EPYC 9755, Intel Xeon)."]}